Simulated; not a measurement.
{"formula": "Ag2ZnIn2S5", "space_group": "Cm", "property": "electronic permittivity and Born charges", "method": {"name": "HSE06 perturbation theory, with the ions held, on the structure from r²SCAN", "program": "dft", "known_error": "In our tests of HSE06 on 19 crystals without moments, the electronic permittivity was typically 2% from the measured one, and at worst 35% too low."}, "notes": ["Those differ slightly, which adds to the error of any difference between the runs, and can by itself fail a check.", "The structure's stability wasn't tested in HSE06.", "The remaining notes are on the crystal's structure and ground state.", "r²SCAN puts Cu's and Ag's filled d levels too high, so such a compound's gap is typically 0.6 to 1.1 eV too narrow, and can close."], "caution": "Some of these results are doubtful; see the notes after them.", "values": {"electronic_permittivity": null, "refractive_index": null, "principal_refractive_indices": null, "birefringence": null, "reflectance_below_the_gap": null, "electronic_polarisability_Å3_per_formula_unit": null, "electronic_permittivity_tensor": null, "born_charges_e": null}, "structure": {"cell": {"a": 20.972, "b": 3.984, "c": 5.849, "beta": 106.12}, "sites": [["Ag", "2a", 0, 0, 0], ["Ag", "2a", 0.2118, 0, 0.206], ["Zn", "2a", 0.4117, 0, 0.4127], ["In", "2a", 0.6032, 0, 0.6118], ["In", "2a", 0.8092, 0, 0.8003], ["S", "2a", 0.1066, 0, 0.8678], ["S", "2a", 0.3167, 0, 0.067], ["S", "2a", 0.5033, 0, 0.2746], ["S", "2a", 0.7061, 0, 0.4747], ["S", "2a", 0.903, 0, 0.6209]], "relaxed_in": "r²SCAN", "starting_structure": "a calculated one, made by putting other elements into a structure from the Materials Project or the Crystallography Open Database and relaxing it with the learned potential PET-OMat"}, "ground_state": {"method": "r²SCAN", "program": "dft", "energy_above_hull_meV_per_atom": 21, "magnetic_order": "none"}, "notes_on_the_results": {"notes": ["The numbers that follow are only as calculated, and are too unsure to count as results. The response to a field didn't converge with the k-points of our usual mesh, and a run on a finer one gave no result.", "Electronic permittivity ε∞, with the ions held: 5.52 along b, and from 5.68 to 5.70 in the plane of a and c, with a mean of 5.63. Well below the gap and above the vibrations, the mean gives a refractive index of 2.373, and the birefringence is 0.038.", "Born charges in e, as means over directions, with their range over an element's sites: Ag +1.08 to +1.10, Zn +2.15, In +2.86 to +2.89, S −2.12 to −1.93.", "Where the gap without exact exchange is narrow or closed, as it is here, HSE06's electronic permittivity can be far off."]}, "run_times": {"this_property": ["HSE06 single point (10 atoms, 36 k-points): 23 s on 16 vCPUs (AMD EPYC).", "HSE06 DFPT permittivity and Born charges with their ground state (10 atoms, 36 k-points): 13 min on 16 vCPUs (AMD EPYC).", "r²SCAN DFPT permittivity and Born charges with their ground state (10 atoms, 36 k-points): 44 s on 16 vCPUs (AMD EPYC).", "r²SCAN DFPT permittivity and Born charges with their ground state (10 atoms, 160 k-points, further k-points of its own for the field's response): 94 s on 16 vCPUs (AMD EPYC).", "HSE06 DFPT permittivity and Born charges with their ground state, unfinished (10 atoms, 162 k-points): 10 h on 32 vCPUs (AMD EPYC).", "Together these used 324 vCPU-hours."]}}